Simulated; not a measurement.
{"formula": "NaNp2F8", "space_group": "C2/m", "property": "Bader charges", "method": {"name": "r²SCAN+U (U = 1 eV on Np), with Bader's analysis of the density", "program": "our DFT code", "known_error": "In our tests on over 100 crystals, our DFT code's and VASP's mean charges of an element differed by 0.01 e in the median, and by about 0.3 e at most, in perchlorates, where our DFT code's match a calculation with all the electrons."}, "notes": ["A Bader charge is not an oxidation state: in a salt it's usually smaller, and in an alloy it also counts how the atoms share the space.", "Our own script averages the atoms' charges, and gives any maximum of the density on a bond between two like atoms of a non-metal or metalloid to those atoms.", "Electrons between the atoms, as in an electride, count as an atom's unless the density has a maximum there.", "The values leave out spin–orbit coupling.", "The remaining notes are on the crystal's structure and ground state.", "The ground state's moments on neptunium are the spins alone, without the orbital moments that spin–orbit coupling brings. The real moments on neptunium, and their order, may be quite different, or they may vanish.", "r²SCAN+U can choose the wrong magnetic order, or give one to a crystal that really has none."], "caution": "The crystal's structure or ground state is in some doubt; see the notes after the results.", "values": {"mean_charges_e": {"Na": 0.92, "Np": 2.65, "F": -0.78}, "mean_basin_volumes_Å3": {"Na": 8.4, "Np": 15.9, "F": 12.4}}, "structure": {"cell": {"a": 13.903, "b": 3.93, "c": 5.59, "beta": 113.9}, "sites": [["Na", "2a", 0, 0, 0], ["Np", "4i", 0.3382, 0, 0.3369], ["F", "4i", 0.0986, 0, 0.4392], ["F", "4i", 0.1767, 0, 0.9491], ["F", "4i", 0.2929, 0, 0.6913], ["F", "4i", 0.4801, 0, 0.2449]], "relaxed_in": "r²SCAN+U (U = 1 eV on Np)", "starting_structure": "a calculated one from the Alexandria database"}, "ground_state": {"method": "r²SCAN+U", "program": "our DFT code", "energy_above_hull_meV_per_atom": 18, "magnetic_order": "ferromagnetic", "kind_of_order_is_decided_in_this_method": false}, "notes_on_the_results": {"notes": ["The remaining notes are on the crystal's structure and ground state.", "The magnetic order is undecided, since the lowest states are too close to rank with confidence.", "The ground state's Fermi level lies about 0.1 eV above a gap of about 1.0 eV, with 1 electron between them for every 11 atoms, and about 0.1 eV below a gap of about 1.6 eV, with 1 hole between them for every 11 atoms.", "The crystal comes out as a metal with its U, which suits insulators: a U favours moments, and an order of charges or orbitals that would open a gap can be missed."]}, "run_times": {"this_property": ["Our DFT code, r²SCAN+U single point with Bader charges (11 atoms, 800 k-points, spin-polarised): 34 s on 16 vCPUs (AMD EPYC)."]}}